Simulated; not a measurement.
{"formula": "TaMnRuAl", "space_group": "P4mm", "property": "magnetic ground state among collinear orders", "method": {"name": "r²SCAN", "program": "dft", "known_error": "On metals of V to Ni other than oxides and halides in our tests, it told rightly whether a magnet has a net moment or is an antiferromagnet in 82 of 96, made strong magnets' net moments 14% too large on average, and gave moments to 13 of 22 that have no magnetic order. Its competing phases and elements may have used any of our builds. Put on one zero, their energies agreed within 0.13 meV per atom in nine of ten, but about one magnetic run in fifty ended in another state."}, "notes": ["The moments are spins alone, and a site's is that within a sphere whose radius is about 0.4 of its atom's shortest bond.", "The values with spin–orbit coupling rest on a further run, with no atom moved and the spins started along c. All the others leave it out.", "Plain r²SCAN's moments in the antiferromagnetic metals that we tested were about right where the measured ones are large, but 1 to 2 μB too high where those are about 2 μB or less. Plain r²SCAN also gives moments, small or large, to many metals that have no magnetic order."], "caution": "Some of these results are doubtful; see the notes after them.", "structure": {"cell": {"a": 3.094, "c": 6.024}, "sites": [["Ta", "1a", 0, 0, 0], ["Mn", "1b", 0.5, 0.5, 0.2548], ["Ru", "1b", 0.5, 0.5, 0.7417], ["Al", "1a", 0, 0, 0.4986]], "relaxed_in": "r²SCAN", "starting_structure": "a calculated one from the Alexandria database"}, "values": {"magnetic_order": "antiferromagnetic", "kind_of_order_is_decided_in_this_method": true, "net_moment_μB_per_formula_unit": 0.0, "site_moments_μB": {"Mn": [2.71, -2.71], "Ru": [0.16, -0.16]}, "with_spin_orbit": {"sizes_of_spin_moments_μB": {"Mn": 2.69, "Ru": 0.16}}, "without_it_on_the_same_k_points": {"sizes_of_spin_moments_μB": {"Mn": 2.69, "Ru": 0.16}}, "list_of_orders": [{"order": "parallel spins (1.0 μB on Mn)", "energy_meV_per_magnetic_atom": 0}, {"order": "the ground state's order (spins opposed in half of the Mn–Mn pairs at 3.06 Å, all at 4.33 Å and all at 5.95 Å)", "energy_meV_per_magnetic_atom": 4.1}, {"order": "spins opposed in half of the Mn–Mn pairs at 3.06 Å, all at 4.33 Å and half at 5.95 Å", "energy_meV_per_magnetic_atom": 10.2}, {"order": "spins opposed in none of the Mn–Mn pairs at 3.06 Å, none at 4.33 Å and all at 5.95 Å (1.1 μB on Mn)", "energy_meV_per_magnetic_atom": 13.0}, {"order": "spins opposed in all of the Mn–Mn pairs at 3.06 Å, none at 4.33 Å and none at 5.95 Å (1.1 μB on Mn)", "energy_meV_per_magnetic_atom": 47}]}, "ground_state": {"method": "r²SCAN", "program": "dft", "energy_above_hull_meV_per_atom": 120}, "notes_on_the_results": {"notes": ["By their coarse meshes of k-points, the list's energies can be several meV off.", "Spins are opposed in half of the Mn–Mn pairs at 3.09 Å and in all at 4.38 Å. The spins form alternating (101) layers, 2.8 Å apart.", "This is the lowest state found from 13 collinear starts. The list's distances and energies, per Mn, are from rougher runs with fewer k-points, on the structure relaxed from parallel spins. With the two compared states relaxed and with the full k-points, this state lies 47 meV per Mn below parallel spins. The list leaves out further states, from +15.9 up.", "In its magnetic order, a distortion strains the crystal by up to 0.4%, which is averaged out in the structure that is given."]}}